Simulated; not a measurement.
{"series": "Ions by the loss of H from CHClBrₙ, in the gas", "what_changes": "the number of Br ligands, n", "about": "These values are gathered from the members' own records, and the series may have further members that aren't given here. A pair of members is compared in the methods that have both. The methods disagree on it if two put it in opposite orders, each by more than any stated margin, and it's otherwise too close to tell if one is within that margin. Signs are counted likewise. A percentage is null where the mean size is within the margin. Agreement between methods doesn't show that they're right.", "quantities": [{"quantity": "the threshold at 0 K of dissociative attachment, with the electron on what is lost, in eV", "methods_and_checks": ["A threshold is the least energy that an electron has to bring for the parts at rest, with no barrier or resonance calculated, and a negative one means that the step gives out energy. Single points in PySCF, in a triple-zeta basis with diffuse functions (quadruple zeta for CCSD(T)), on ωB97X-D3(BJ) structures, with a shared spin–orbit shift and, unless the value is vertical, zero-point energy. A member may never have been made. Each ion has the lowest form that any start reached. Other isomers weren't searched for, and may lie lower. Thresholds of attachment aren't checked against measurements."], "members": [{"member": "e⁻ + CHCl → CCl + H⁻", "note": "The methods disagree on the spin of CHCl: the triplet is lower in PBE0-D3(BJ), by up to 0.04 eV. The relaxed CHCl is taken as the singlet in every method. In the reference determinant of CCSD(T), CHCl is a mixture of spins (⟨S²⟩ is 0.42, against 0.00 for a pure singlet), which makes CCSD(T) less sure.", "ωB97M-V": 2.61, "PBE0-D3(BJ)": 2.63, "r²SCAN-D4": 2.67, "B2GP-PLYP-D3(BJ)": 2.74, "CCSD(T)": 2.57}, {"member": "e⁻ + CHClBr → CClBr + H⁻", "ωB97M-V": 2.91, "PBE0-D3(BJ)": 3.22, "r²SCAN-D4": 3.11, "B2GP-PLYP-D3(BJ)": 3.21, "CCSD(T)": 2.91}, {"member": "e⁻ + CHClBr2 → CClBr2 + H⁻", "ωB97M-V": 3.2, "PBE0-D3(BJ)": 3.18, "r²SCAN-D4": 3.03, "B2GP-PLYP-D3(BJ)": 3.36, "CCSD(T)": 3.25}], "agreement": {"margin": 0.05, "all methods": {"on_each_member's_sign": {"agree": 3, "disagree": 0}, "on_each_pair's_order": {"agree": 2, "disagree": 1}}, "PBE0-D3(BJ) against ωB97M-V": {"on_each_member's_sign": {"agree": 3, "disagree": 0}, "on_each_pair's_order": {"agree": 2, "disagree": 0, "too_close_to_tell": 1}, "mean_difference": 0.103, "mean_absolute_difference_as_percent_of_the_mean_size": 4.0, "mean_absolute_difference_in_changes_between_members_as_percent_of_their_mean_size": 55.9}, "r²SCAN-D4 against ωB97M-V": {"on_each_member's_sign": {"agree": 3, "disagree": 0}, "on_each_pair's_order": {"agree": 2, "disagree": 1}, "mean_difference": 0.03, "mean_absolute_difference_as_percent_of_the_mean_size": 4.9, "mean_absolute_difference_in_changes_between_members_as_percent_of_their_mean_size": 62.7}, "B2GP-PLYP-D3(BJ) against ωB97M-V": {"on_each_member's_sign": {"agree": 3, "disagree": 0}, "on_each_pair's_order": {"agree": 3, "disagree": 0}, "mean_difference": 0.197, "mean_absolute_difference_as_percent_of_the_mean_size": 6.8, "mean_absolute_difference_in_changes_between_members_as_percent_of_their_mean_size": 28.8}, "CCSD(T) against ωB97M-V": {"on_each_member's_sign": {"agree": 3, "disagree": 0}, "on_each_pair's_order": {"agree": 3, "disagree": 0}, "mean_difference": 0.00333, "mean_absolute_difference_as_percent_of_the_mean_size": 1.0, "mean_absolute_difference_in_changes_between_members_as_percent_of_their_mean_size": 15.3}}}, {"quantity": "the threshold at 0 K of dissociative ionisation, in eV", "methods_and_checks": ["A threshold is the least energy that an electron has to bring for the parts at rest, with no barrier or resonance calculated, and a negative one means that the step gives out energy. Single points in PySCF, in a triple-zeta basis with diffuse functions (quadruple zeta for CCSD(T)), on ωB97X-D3(BJ) structures, with a shared spin–orbit shift and, unless the value is vertical, zero-point energy. A member may never have been made. Each ion has the lowest form that any start reached. Other isomers weren't searched for, and may lie lower. The check that follows covers only the members that are marked as within it. On 16 measured thresholds of dissociative ionisation (of halomethanes, three hydrides and three carbonyls), ωB97M-V is off by a mean of 0.25 eV (2.1%), which passes the limit of 3% that was set beforehand, as do its trends."], "members": [{"member": "e⁻ + CHCl → CCl⁺ + H + 2 e⁻", "note": "It's within the check. The methods disagree on the spin of CHCl: the triplet is lower in PBE0-D3(BJ), by up to 0.04 eV. The relaxed CHCl is taken as the singlet in every method. In the reference determinant of CCSD(T), CHCl is a mixture of spins (⟨S²⟩ is 0.42, against 0.00 for a pure singlet), which makes CCSD(T) less sure.", "ωB97M-V": 12.16, "PBE0-D3(BJ)": 12.29, "r²SCAN-D4": 12.45, "B2GP-PLYP-D3(BJ)": 12.14, "CCSD(T)": 12.08}, {"member": "e⁻ + CHClBr → CClBr⁺ + H + 2 e⁻", "ωB97M-V": 12.65, "PBE0-D3(BJ)": 12.59, "r²SCAN-D4": 12.52, "B2GP-PLYP-D3(BJ)": 12.54, "CCSD(T)": 12.66}, {"member": "e⁻ + CHClBr2 → CClBr2⁺ + H + 2 e⁻", "note": "It's within the check.", "ωB97M-V": 11.81, "PBE0-D3(BJ)": 11.66, "r²SCAN-D4": 11.58, "B2GP-PLYP-D3(BJ)": 11.69, "CCSD(T)": 11.87}], "agreement": {"margin": 0.05, "all methods": {"on_each_member's_sign": {"agree": 3, "disagree": 0}, "on_each_pair's_order": {"agree": 3, "disagree": 0}}, "PBE0-D3(BJ) against ωB97M-V": {"on_each_member's_sign": {"agree": 3, "disagree": 0}, "on_each_pair's_order": {"agree": 3, "disagree": 0}, "mean_difference": -0.0267, "mean_absolute_difference_as_percent_of_the_mean_size": 0.9, "mean_absolute_difference_in_changes_between_members_as_percent_of_their_mean_size": 33.3}, "r²SCAN-D4 against ωB97M-V": {"on_each_member's_sign": {"agree": 3, "disagree": 0}, "on_each_pair's_order": {"agree": 3, "disagree": 0}, "mean_difference": -0.0233, "mean_absolute_difference_as_percent_of_the_mean_size": 1.8, "mean_absolute_difference_in_changes_between_members_as_percent_of_their_mean_size": 61.9}, "B2GP-PLYP-D3(BJ) against ωB97M-V": {"on_each_member's_sign": {"agree": 3, "disagree": 0}, "on_each_pair's_order": {"agree": 3, "disagree": 0}, "mean_difference": -0.0833, "mean_absolute_difference_as_percent_of_the_mean_size": 0.7, "mean_absolute_difference_in_changes_between_members_as_percent_of_their_mean_size": 11.9}, "CCSD(T) against ωB97M-V": {"on_each_member's_sign": {"agree": 3, "disagree": 0}, "on_each_pair's_order": {"agree": 3, "disagree": 0}, "mean_difference": -0.00333, "mean_absolute_difference_as_percent_of_the_mean_size": 0.4, "mean_absolute_difference_in_changes_between_members_as_percent_of_their_mean_size": 16.7}}}, {"quantity": "the threshold at 0 K of dissociative attachment, with the electron on what remains, in eV", "methods_and_checks": ["A threshold is the least energy that an electron has to bring for the parts at rest, with no barrier or resonance calculated, and a negative one means that the step gives out energy. Single points in PySCF, in a triple-zeta basis with diffuse functions (quadruple zeta for CCSD(T)), on ωB97X-D3(BJ) structures, with a shared spin–orbit shift and, unless the value is vertical, zero-point energy. A member may never have been made. Each ion has the lowest form that any start reached. Other isomers weren't searched for, and may lie lower. Thresholds of attachment aren't checked against measurements."], "members": [{"member": "e⁻ + CHCl → CCl⁻ + H", "note": "The methods disagree on the spin of CHCl: the triplet is lower in PBE0-D3(BJ), by up to 0.04 eV. The relaxed CHCl is taken as the singlet in every method. In the reference determinant of CCSD(T), CHCl is a mixture of spins (⟨S²⟩ is 0.42, against 0.00 for a pure singlet), which makes CCSD(T) less sure.", "ωB97M-V": 2.21, "PBE0-D3(BJ)": 1.95, "r²SCAN-D4": 1.99, "B2GP-PLYP-D3(BJ)": 2.07, "CCSD(T)": 2.13}, {"member": "e⁻ + CHClBr → CClBr⁻ + H", "ωB97M-V": 1.96, "PBE0-D3(BJ)": 1.94, "r²SCAN-D4": 1.84, "B2GP-PLYP-D3(BJ)": 1.92, "CCSD(T)": 1.88}, {"member": "e⁻ + CHClBr2 → CClBr2⁻ + H", "ωB97M-V": 1.77, "PBE0-D3(BJ)": 1.71, "r²SCAN-D4": 1.55, "B2GP-PLYP-D3(BJ)": 1.72, "CCSD(T)": 1.68}], "agreement": {"margin": 0.05, "all methods": {"on_each_member's_sign": {"agree": 3, "disagree": 0}, "on_each_pair's_order": {"agree": 2, "disagree": 0, "too_close_to_tell": 1}}, "PBE0-D3(BJ) against ωB97M-V": {"on_each_member's_sign": {"agree": 3, "disagree": 0}, "on_each_pair's_order": {"agree": 2, "disagree": 0, "too_close_to_tell": 1}, "mean_difference": -0.113, "mean_absolute_difference_as_percent_of_the_mean_size": 5.7, "mean_absolute_difference_in_changes_between_members_as_percent_of_their_mean_size": 54.5}, "r²SCAN-D4 against ωB97M-V": {"on_each_member's_sign": {"agree": 3, "disagree": 0}, "on_each_pair's_order": {"agree": 3, "disagree": 0}, "mean_difference": -0.187, "mean_absolute_difference_as_percent_of_the_mean_size": 9.4, "mean_absolute_difference_in_changes_between_members_as_percent_of_their_mean_size": 22.7}, "B2GP-PLYP-D3(BJ) against ωB97M-V": {"on_each_member's_sign": {"agree": 3, "disagree": 0}, "on_each_pair's_order": {"agree": 3, "disagree": 0}, "mean_difference": -0.0767, "mean_absolute_difference_as_percent_of_the_mean_size": 3.9, "mean_absolute_difference_in_changes_between_members_as_percent_of_their_mean_size": 22.7}, "CCSD(T) against ωB97M-V": {"on_each_member's_sign": {"agree": 3, "disagree": 0}, "on_each_pair's_order": {"agree": 3, "disagree": 0}, "mean_difference": -0.0833, "mean_absolute_difference_as_percent_of_the_mean_size": 4.2, "mean_absolute_difference_in_changes_between_members_as_percent_of_their_mean_size": 2.3}}}]}